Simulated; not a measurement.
{"title": "SnH₄(g) + H* → SnH₃* + H₂(g), at a surface Ge atom next to Ge on H-covered Si(001)-2×1", "sort": "exchange with a surface group", "process": "epitaxy on Si from the vapour, or its doping, pretreatment or contamination", "equation": "SnH₄(g) + H* → SnH₃* + H₂(g)", "surface": "H-covered Si(001)-2×1: rows of dimers, eight to a cell. Each dangling bond bears H. The site is the two atoms of one dimer (Ge and Ge), which each bear H. The step takes place at the first of those two atoms. In the equation, * marks a group on the surface.", "molecules": ["stannane"], "series": [{"series": "exchange with a surface group, as the reaction changes (crystal: Si; face: (001)-2×1; cover of the other sites: H; at a surface Ge atom next to Ge)", "what_changes": "the reaction", "here": "SnH₄(g) + H* → SnH₃* + H₂(g)"}, {"series": "exchange with a surface group, as the site's atoms change (reaction: SnH₄(g) + H* → SnH₃* + H₂(g); crystal: Si; face: (001)-2×1; cover of the other sites: H)", "what_changes": "the site's atoms", "here": "at a surface Ge atom next to Ge"}], "method": {"slab": "The slab has 7 atomic layers, and was built at the bulk's r²SCAN+rVV10 lattice constants. Its lowest two layers are held, as is the underside's ending of H. The top's reconstruction and cover were chosen, and weren't tested against others. For this record DFT relaxed all but the 64 held atoms of the slab's 160 (Ge₂Si₁₁₀H₄₈), in a periodic cell of 15.37 by 15.37 Å at 90° (2.36 nm²) that is 27.5 Å high.", "dft": "Plane-wave PAW DFT in our DFT code, with a cutoff of 510 eV (around which the plane waves fade out), the single k-point (0.25, 0.25), Gaussian smearing of 0.02 eV and a dipole correction. Each gas is one molecule in a box, at the same cutoff. Structures were converged on r²SCAN+rVV10's own forces, to 0.03 eV/Å unless a doubt says otherwise, by our optimiser, in which a learned potential only chooses the next point. Each energy is then a single point with a search for lower electronic states, magnetic ones included. The values in HSE06-D3(BJ), rev-vdW-DF2, RPBE and ωB97M-V are such single points on r²SCAN+rVV10's structures, and not those methods' own minima or saddles. RPBE has no dispersion term, so can put a state that dispersion binds, as it does a large adsorbed molecule, far too high.", "search": "Paths were searched with the potential PET-MAD (PET-MAD-S 1.6, learned from r²SCAN without spin), with D3(BJ) added. From 2 choices of reacting atoms it relaxed 139 poses with the bonds half made, tried to climb from 21 of them to saddles, and drove the bonds from 10 other starts, and found 11 paths, repeats included. The choices were of these sorts: the two bonds swap partners; the molecule's Sn atom gives one of its own H atoms to the leaving group, and takes the surface's. 4 of the lowest paths were then tried in DFT. The record gives one that runs downhill from the gas if there is one, and otherwise the lowest, preferring those without side reactions. Each saddle has a negative curvature in DFT, and was followed down on both sides. A lower path, or another reaction altogether, may exist. Any barrier between the gas and the path's start wasn't searched for in DFT.", "clusters": "A value “on a cluster” is the slab's in ωB97M-V, plus the named method's less ωB97M-V's on H16Ge2Si3Sn, which is cut from each structure around the reacting atoms, with H on its 9 cut bonds. A gas is its own cluster. Those runs are our DFT code's, all-electron and scalar-relativistic, with the functionals in x2c-TZVPPall with added diffuse functions, and with no counterpoise correction. CCSD(T) is on restricted Hartree–Fock orbitals, with a frozen core and frozen natural orbitals, in x2c-TZVPPall, and MP2 adds the step to x2c-QZVPPall with diffuse functions, without extrapolating. Whatever the cluster leaves out, such as most of a molecule's binding by dispersion, stays the hybrid's. As a test of the cut, the change from r²SCAN+rVV10 to ωB97M-V in the barrier differs by 0.03 eV between cluster and slab, or 1% of that value.", "zero_point_terms": "They are harmonic, from the vibrations of 11 atoms at and around the reacting bonds, with all the others held. Each is for r²SCAN+rVV10's own states, and needn't suit a method whose value is between others.", "warnings": "The optimiser's points go through the program's interface for dynamics, which can warn of a trajectory's energy whenever the search jumps to an unrelated structure. A real change of electronic state at a given structure shows against its single point, and is then listed as a doubt."}, "known_errors": ["This sort of step hasn't been checked against measurements. Where 17 of our saddles' energies from the gas were set against experiments, mostly for small molecules on silicon and metals, r²SCAN+rVV10 was off by 0.38 eV on average (70% of their mean size), and too low in 16. On the same structures the error was 0.30 eV (55%) in rev-vdW-DF2, 0.28 eV (51%) in RPBE.", "In 94 random steps of this kind, a second search with two to four times the tries found a path more than 0.1 eV lower, or one with no barrier, in 6, where barriers averaged 1.0 eV. Six slower ones hadn't ended, and neither search can find a mechanism that wasn't among its routes.", "On our structures, mostly of non-metals, VASP's single points repeated 133 of r²SCAN+rVV10's barriers to 0.008 eV on average (1% of their mean size), and 159 reaction energies to 0.012 eV (1%). A finer k-mesh moved such values by under 0.01 eV on average (under 1%), and by 0.17 eV at most.", "Energies are electronic ones, extrapolated to no smearing, with no zero-point, thermal or entropy terms and no spin–orbit coupling. They hold for this slab and coverage, and the slab's size wasn't varied for this case."], "reacting_bonds": {"site_and_mechanism": "the two bonds swap partners", "bonds_to_form": ["Sn161–Ge11", "H162–H159"], "bonds_to_break": ["Sn161–H162", "Ge11–H159"]}, "outcome": "One saddle was found on the path.", "values": [{"quantity": "barrier", "definition": "The energy of the saddle less that of the path's start.", "eV": {"r²SCAN+rVV10": 1.78, "CCSD(T) on a cluster": 2.17, "HSE06-D3(BJ)": 1.8, "rev-vdW-DF2": 1.58, "RPBE": 1.66, "ωB97M-V": 2.19}, "agreement": "The slab's 4 methods with dispersion span 0.61 eV, or 34% of r²SCAN+rVV10's value.", "zero_point_term_to_add_eV": {"r²SCAN+rVV10": -0.01}}, {"quantity": "saddle's energy from the gas", "definition": "The energy of the saddle less that of the reactants apart. It's negative where the saddle lies below the gas's level.", "eV": {"r²SCAN+rVV10": 1.56, "CCSD(T) on a cluster": 1.87, "HSE06-D3(BJ)": 1.44, "rev-vdW-DF2": 1.37, "RPBE": 1.87, "ωB97M-V": 1.88}, "agreement": "The slab's 4 methods with dispersion agree on the sign, and span 0.51 eV, or 33% of r²SCAN+rVV10's value. RPBE, without dispersion, has the same sign as r²SCAN+rVV10.", "zero_point_term_to_add_eV": {"r²SCAN+rVV10": 0.02}}, {"quantity": "reverse barrier", "definition": "The energy of the saddle less that of the path's end.", "eV": {"r²SCAN+rVV10": 2.25, "CCSD(T) on a cluster": 2.62, "HSE06-D3(BJ)": 2.28, "rev-vdW-DF2": 2.08, "RPBE": 2.13, "ωB97M-V": 2.58}, "agreement": "The slab's 4 methods with dispersion span 0.50 eV, or 22% of r²SCAN+rVV10's value.", "zero_point_term_to_add_eV": {"r²SCAN+rVV10": 0.03}}, {"quantity": "largest rise", "definition": "Each method's own largest rise from one state to a later one, between the reactants and the products, among the states that it calculated. In r²SCAN+rVV10 it's from the path's start to the saddle.", "eV": {"r²SCAN+rVV10": 1.78, "CCSD(T) on a cluster": 2.17, "HSE06-D3(BJ)": 1.8, "rev-vdW-DF2": 1.58, "RPBE": 1.87, "ωB97M-V": 2.19}, "agreement": "The slab's 4 methods with dispersion span 0.61 eV, or 34% of r²SCAN+rVV10's value.", "zero_point_term_to_add_eV": {"r²SCAN+rVV10": -0.01}}, {"quantity": "adsorption energy", "definition": "The energy of the path's start less that of the reactants apart. It's negative where the gas binds, before it reacts. Only places near the reacting sites were searched.", "eV": {"r²SCAN+rVV10": -0.22, "CCSD(T) on a cluster": -0.31, "HSE06-D3(BJ)": -0.36, "rev-vdW-DF2": -0.21, "RPBE": 0.21, "ωB97M-V": -0.31}, "agreement": "The slab's 4 methods with dispersion agree on the sign, and span 0.15 eV, or 68% of r²SCAN+rVV10's value. RPBE, without dispersion, has the opposite sign to r²SCAN+rVV10.", "zero_point_term_to_add_eV": {"r²SCAN+rVV10": 0.03}}, {"quantity": "reaction energy", "definition": "The energy of the products apart less that of the reactants apart. It's negative where the step releases energy. The surface after was relaxed from this path's end, and may not be in its lowest form.", "eV": {"r²SCAN+rVV10": -0.65, "CCSD(T) on a cluster": -0.68, "HSE06-D3(BJ)": -0.77, "rev-vdW-DF2": -0.69, "RPBE": -0.41, "ωB97M-V": -0.61}, "agreement": "The slab's 4 methods with dispersion agree on the sign, and span 0.16 eV, or 25% of r²SCAN+rVV10's value. RPBE, without dispersion, has the same sign as r²SCAN+rVV10.", "zero_point_term_to_add_eV": {"r²SCAN+rVV10": -0.08}}, {"quantity": "reaction energy before anything leaves", "definition": "The energy of the path's end less that of the reactants apart.", "eV": {"r²SCAN+rVV10": -0.69, "CCSD(T) on a cluster": -0.76, "HSE06-D3(BJ)": -0.84, "rev-vdW-DF2": -0.71, "RPBE": -0.25, "ωB97M-V": -0.7}, "agreement": "The slab's 4 methods with dispersion agree on the sign, and span 0.15 eV, or 22% of r²SCAN+rVV10's value. RPBE, without dispersion, has the same sign as r²SCAN+rVV10.", "zero_point_term_to_add_eV": {"r²SCAN+rVV10": -0.01}}, {"quantity": "desorption energy of what leaves", "definition": "The energy of the products apart less that of the path's end. It includes the surface's relaxation afterwards, and no barrier to it was searched for.", "eV": {"r²SCAN+rVV10": 0.04, "CCSD(T) on a cluster": 0.07, "HSE06-D3(BJ)": 0.06, "rev-vdW-DF2": 0.02, "RPBE": -0.16, "ωB97M-V": 0.09}, "agreement": "The slab's 4 methods with dispersion agree on the sign, and span 0.07 eV. RPBE, without dispersion, has the opposite sign to r²SCAN+rVV10.", "zero_point_term_to_add_eV": {"r²SCAN+rVV10": -0.07}}], "rate_constants": {"about": "log₁₀ of rates in s⁻¹ over one saddle at one site, by harmonic transition-state theory. Each takes its method's energies, and r²SCAN+rVV10's quantum vibrations of the atoms that the zero-point terms cover, with those under 50 cm⁻¹ raised to that. The spread is that of the methods with dispersion. It isn't the whole error, since tunnelling, other paths, anharmonic motion and the other atoms' entropy are left out. None is given where a barrier is too low for the theory, or from a molecule that the method binds by under 3kT. They haven't been checked against measurements, and aren't rates of growth or etching.", "tables": [{"of": "From the gas over the saddle. It's for a free site and an ideal gas at 1 Torr, and holds while adsorbed molecules mostly desorb again. None is given where they would mostly fill the site.", "rates": [{"celsius": 400, "log10_per_second": {"r²SCAN+rVV10": -9.3, "CCSD(T) on a cluster": -11.6, "HSE06-D3(BJ)": -8.4, "rev-vdW-DF2": -7.9, "RPBE": -11.7, "ωB97M-V": -11.7}, "spread_in_decades": 3.8}, {"celsius": 600, "log10_per_second": {"r²SCAN+rVV10": -6.4, "CCSD(T) on a cluster": -8.2, "HSE06-D3(BJ)": -5.7, "rev-vdW-DF2": -5.3, "RPBE": -8.2, "ωB97M-V": -8.2}, "spread_in_decades": 2.9}, {"celsius": 800, "log10_per_second": {"r²SCAN+rVV10": -4.5, "CCSD(T) on a cluster": -6.0, "HSE06-D3(BJ)": -4.0, "rev-vdW-DF2": -3.6, "RPBE": -6.0, "ωB97M-V": -6.0}, "spread_in_decades": 2.4}, {"celsius": 1000, "log10_per_second": {"r²SCAN+rVV10": -3.2, "CCSD(T) on a cluster": -4.4, "HSE06-D3(BJ)": -2.8, "rev-vdW-DF2": -2.5, "RPBE": -4.5, "ωB97M-V": -4.5}, "spread_in_decades": 2.0}]}, {"of": "From the path's start over the saddle. The molecule can desorb instead, so this doesn't rank gases by how readily they react.", "rates": [{"celsius": 400, "log10_per_second": {"r²SCAN+rVV10": -1.1, "CCSD(T) on a cluster": -4.0, "HSE06-D3(BJ)": -1.2, "rev-vdW-DF2": 0.4, "RPBE": null, "ωB97M-V": -4.1}, "spread_in_decades": 4.5}, {"celsius": 600, "log10_per_second": {"r²SCAN+rVV10": null, "CCSD(T) on a cluster": -0.3, "HSE06-D3(BJ)": 1.9, "rev-vdW-DF2": null, "RPBE": null, "ωB97M-V": -0.4}}, {"celsius": 800, "log10_per_second": {"r²SCAN+rVV10": null, "CCSD(T) on a cluster": null, "HSE06-D3(BJ)": 3.8, "rev-vdW-DF2": null, "RPBE": null, "ωB97M-V": 2.0}}]}]}, "states": {"about": "All of these are r²SCAN+rVV10's, unless a key names another method. An atom's number is its place in the cell, and a bonded neighbour is any atom within about 1.3 times the sum of the covalent radii, which at a saddle can be a mere contact. Energies count from the surface before the step, with any arriving gas far away. An imaginary wavenumber is from DFT's curvature along a direction that the optimiser's model gave, so its size is a lower limit. Stiff vibrations are the harmonic ones above 1300 cm⁻¹, of the atoms around the reacting bonds alone. Bader's charges are left out where their basins were doubtful, and on a slab with covalent bonds between like atoms, where their signs can mislead. Löwdin's are on another scale, and are too positive by the electrons that their orbitals miss, as their mean shows. A slab's gap and edges are those of the whole thin slab at its k-points, surface states and underside included, so they aren't the material's own. Those points omit Γ, so they can overstate even the slab's gap, and serve only to compare states. Where a molecule has no bound empty level, its LUMO is a state of its box. The dipole is the whole cell's, and is positive where its positive end is on top.", "in_order": [{"state": "the surface before the step", "is": "a minimum", "lengths_Å": {"Ge11–H159": 1.54}, "stiff_vibrations_per_cm": [2061, 2067], "bonded_neighbours_Å": {"Ge11": "H159 1.54, Si23 2.39, Si27 2.39, Ge12 2.49", "H159": "Ge11 1.54"}, "loewdin_charges_e": {"Ge11": 0.05, "H159": -0.01, "mean of all atoms": 0.04}, "gap_eV": {"r²SCAN+rVV10": 1.99, "HSE06-D3(BJ)": 2.44}, "band_edges_from_the_vacuum_eV": {"r²SCAN+rVV10": {"highest_filled": -5.37, "lowest_empty": -3.38}, "HSE06-D3(BJ)": {"highest_filled": -5.62, "lowest_empty": -3.17}}, "dipole_e_Å": 0.21}, {"state": "the arriving gas", "is": "a molecule of SnH₄", "lengths_Å": {"Sn161–H162": 1.7}, "stiff_vibrations_per_cm": [1944, 1950, 1950, 1950], "bonded_neighbours_Å": {"Sn161": "H162 1.70, H164 1.70, H165 1.71, H163 1.71", "H162": "Sn161 1.70"}, "loewdin_charges_e": {"Sn161": 0.6, "H162": -0.1, "mean of all atoms": 0.04}, "homo_lumo_gap_eV": {"r²SCAN+rVV10": 7.91, "HSE06-D3(BJ)": 8.1}}, {"state": "the path's start", "is": "a minimum", "energy_eV": -0.22, "lengths_Å": {"Sn161–Ge11": 4.33, "H162–H159": 2.83, "Sn161–H162": 1.7, "Ge11–H159": 1.54}, "stiff_vibrations_per_cm": [1912, 1937, 1942, 1946, 2061, 2067], "bonded_neighbours_Å": {"Ge11": "H159 1.54, Si23 2.39, Si27 2.39, Ge12 2.49", "H159": "Ge11 1.54", "Sn161": "H162 1.70, H164 1.71, H163 1.71, H165 1.71", "H162": "Sn161 1.70"}, "loewdin_charges_e": {"Ge11": 0.06, "H159": -0.03, "Sn161": 0.57, "H162": -0.1, "mean of all atoms": 0.04}, "gap_eV": {"r²SCAN+rVV10": 1.99, "HSE06-D3(BJ)": 2.44}, "dipole_e_Å": 0.21}, {"state": "the saddle", "is": "a saddle", "energy_eV": 1.56, "lengths_Å": {"Sn161–Ge11": 3.55, "H162–H159": 0.82, "Sn161–H162": 2.25, "Ge11–H159": 2.25}, "angles_deg": {"H162–Sn161–Ge11": 58, "H159–Ge11–Sn161": 44, "Sn161–H162–H159": 97, "Ge11–H159–H162": 161}, "imaginary_wavenumber_per_cm": 262, "stiff_vibrations_per_cm": [1892, 1965, 2002, 2031, 2975], "bonded_neighbours_Å": {"Ge11": "Si23 2.42, Si27 2.44, Ge12 2.54", "H159": "H162 0.82", "Sn161": "H164 1.69, H165 1.69, H163 1.71, H157 2.04", "H162": "H159 0.82"}, "loewdin_charges_e": {"Ge11": -0.23, "H159": 0.06, "Sn161": 0.75, "H162": -0.03, "mean of all atoms": 0.04}, "gap_eV": {"r²SCAN+rVV10": 1.71, "HSE06-D3(BJ)": 2.06}, "dipole_e_Å": 0.65, "other_bonds_since_the_reactants": "H157–Sn161 formed"}, {"state": "the path's end", "is": "a minimum", "energy_eV": -0.69, "lengths_Å": {"Sn161–Ge11": 2.6, "H162–H159": 0.74, "Sn161–H162": 3.27, "Ge11–H159": 3.73}, "stiff_vibrations_per_cm": [1901, 1912, 1918, 2055, 4375], "bonded_neighbours_Å": {"Ge11": "Si27 2.40, Si23 2.40, Ge12 2.50, Sn161 2.60", "H159": "H162 0.74", "Sn161": "H164 1.71, H165 1.71, H163 1.71, Ge11 2.60", "H162": "H159 0.74"}, "loewdin_charges_e": {"Ge11": -0.12, "H159": 0.03, "Sn161": 0.5, "H162": 0.02, "mean of all atoms": 0.04}, "gap_eV": {"r²SCAN+rVV10": 1.99, "HSE06-D3(BJ)": 2.44}, "dipole_e_Å": 0.2}, {"state": "the surface after the step", "is": "a minimum", "lengths_Å": {"Sn161–Ge11": 2.6}, "stiff_vibrations_per_cm": [1903, 1915, 1917, 2057], "bonded_neighbours_Å": {"Ge11": "Si27 2.40, Si23 2.40, Ge12 2.50, Sn161 2.60", "Sn161": "H164 1.71, H163 1.71, H165 1.71, Ge11 2.60"}, "loewdin_charges_e": {"Ge11": -0.12, "Sn161": 0.5, "mean of all atoms": 0.04}, "gap_eV": {"r²SCAN+rVV10": 1.99, "HSE06-D3(BJ)": 2.44}, "band_edges_from_the_vacuum_eV": {"r²SCAN+rVV10": {"highest_filled": -5.38, "lowest_empty": -3.39}, "HSE06-D3(BJ)": {"highest_filled": -5.63, "lowest_empty": -3.19}}, "dipole_e_Å": 0.2}, {"state": "the leaving gas", "is": "a molecule of H₂", "lengths_Å": {"H162–H159": 0.74}, "stiff_vibrations_per_cm": [4426], "bonded_neighbours_Å": {"H159": "H162 0.74", "H162": "H159 0.74"}, "loewdin_charges_e": {"H159": 0.04, "H162": 0.04, "mean of all atoms": 0.04}, "homo_lumo_gap_eV": {"r²SCAN+rVV10": 10.91, "HSE06-D3(BJ)": 11.48}}]}, "structures": {"about": "Positions in Å of the reacting groups and the atoms that hold them, with the vacuum along +z. The slab is periodic in its plane, so two bonded atoms may be printed a cell apart. The minima and saddles are r²SCAN+rVV10's.", "the path's start": "Ge11 8.39 7.68 15.03; Ge12 10.87 7.68 15.02; Si23 7.79 5.74 13.77; Si27 7.79 9.63 13.78; H157 7.89 11.57 16.39; H159 7.86 7.66 16.47; Sn161 5.69 9.32 18.00; H162 5.68 7.64 18.28; H163 4.28 10.01 18.66; H164 7.07 10.01 18.72; H165 5.74 9.62 16.32", "the saddle": "Ge11 8.25 7.64 15.28; Ge12 10.78 7.67 15.06; Si23 7.80 5.79 13.79; Si27 7.80 9.52 13.78; H157 7.85 11.64 16.29; H159 7.39 7.69 17.36; Sn161 7.33 10.17 17.61; H162 7.11 7.98 18.08; H163 6.99 11.28 18.87; H164 8.91 9.59 17.50; H165 6.03 9.73 16.62", "the path's end": "Ge11 8.37 7.70 15.05; Ge12 10.86 7.69 15.01; Si23 7.79 5.75 13.79; Si27 7.80 9.63 13.76; H157 7.86 11.53 16.38; H159 5.94 5.36 16.66; Sn161 7.67 7.94 17.55; H162 5.40 5.84 16.49; H163 8.70 9.11 18.26; H164 7.88 6.46 18.39; H165 6.05 8.46 17.72"}, "run_times": ["relaxations with the learned potential PET-MAD and D3(BJ) (160 atoms): 35 s on 8 vCPUs (AMD EPYC).", "search for the step's paths with the learned potential PET-MAD and D3(BJ) (165 atoms): 7,318 s on 16 vCPUs (AMD EPYC).", "r²SCAN+rVV10 relaxation in our DFT code, with the learned potential PET-MAD choosing the steps, 5 runs (160 to 165 atoms): 54 to 224 s each on 16 vCPUs (AMD EPYC).", "r²SCAN+rVV10 single point in our DFT code, with a search for lower electronic states, 8 runs (160 to 165 atoms): 128 to 215 s each on 16 vCPUs (AMD EPYC).", "r²SCAN+rVV10 relaxation of a molecule in our DFT code, with the learned potential PET-MAD choosing the steps, 2 runs (2 to 5 atoms): 16 to 19 s each on 8 vCPUs (AMD EPYC).", "r²SCAN+rVV10 single point of a molecule in our DFT code, with a search for lower electronic states, 2 runs (2 to 5 atoms): 17 to 24 s each on 8 vCPUs (AMD EPYC).", "r²SCAN+rVV10 search for saddles and their ends in our DFT code, with the learned potential PET-MAD choosing the steps (165 atoms): 4,359 s on 16 vCPUs (AMD EPYC).", "rev-vdW-DF2 single point of a molecule in our DFT code, with a search for lower electronic states, 2 runs (2 to 5 atoms): 12 to 14 s each on 8 vCPUs (AMD EPYC).", "RPBE single point of a molecule in our DFT code, with a search for lower electronic states, 2 runs (2 to 5 atoms): 8 to 9 s each on 8 vCPUs (AMD EPYC).", "HSE06-D3(BJ) single point of a molecule in our DFT code, with a search for lower electronic states, 2 runs (2 to 5 atoms): 15 s each on 8 vCPUs (AMD EPYC).", "ωB97M-V single point of a molecule in our DFT code, with a search for lower electronic states, 2 runs (2 to 5 atoms): 35 to 65 s each on 8 vCPUs (AMD EPYC).", "rev-vdW-DF2 single point in our DFT code, with a search for lower electronic states (160 atoms): 64 s on 16 vCPUs (AMD EPYC).", "RPBE single point in our DFT code, with a search for lower electronic states (160 atoms): 91 s on 16 vCPUs (Intel Xeon).", "HSE06-D3(BJ) single point in our DFT code, with a search for lower electronic states (160 atoms): 25 s on one H200.", "ωB97M-V single point in our DFT code, with a search for lower electronic states (160 atoms): 73 s on one H200.", "rev-vdW-DF2 single points on 4 structures in our DFT code, with a search for lower electronic states (165 atoms): 453 s on 16 vCPUs (AMD EPYC).", "RPBE single points on 4 structures in our DFT code, with a search for lower electronic states (165 atoms): 720 s on 16 vCPUs (Intel Xeon).", "HSE06-D3(BJ) single points on 4 structures in our DFT code, with a search for lower electronic states (165 atoms): 106 s on one H200.", "ωB97M-V single points on 4 structures in our DFT code, with a search for lower electronic states (165 atoms): 307 s on one H200.", "r²SCAN+rVV10 force constants by finite differences in our DFT code, 5 runs (160 to 165 atoms): 383 to 1,556 s each on 16 vCPUs (AMD EPYC).", "r²SCAN+rVV10 force constants by finite differences in our DFT code, 2 runs (2 to 5 atoms): 29 to 55 s each on 8 vCPUs (AMD EPYC).", "single points of a molecule or a capped cluster in HSE06-D3(BJ), ωB97M-V, r²SCAN+rVV10, in a triple-zeta basis, in our DFT code, 7 runs (2 to 22 atoms): 6 to 48 s each on 8 vCPUs (AMD EPYC).", "CCSD(T) of a molecule or a capped cluster in a triple-zeta basis, with MP2 in a quadruple-zeta one, in our DFT code, 5 runs (17 to 22 atoms): 79 to 318 s each on 16 vCPUs (AMD EPYC, Intel Xeon).", "CCSD(T) of a molecule or a capped cluster in a triple-zeta basis, with MP2 in a quadruple-zeta one, in our DFT code, 2 runs (2 to 5 atoms): 6 to 9 s each on 8 vCPUs (AMD EPYC)."]}